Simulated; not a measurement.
{"series": "The step along [001] between (110) terraces, on the (320) faces of B2 crystals", "what_changes": "the crystal", "about": "These values are gathered from the members' own records, and the series may have further members that aren't given here. A pair of members is compared in the methods that have both. The methods disagree on it if two put it in opposite orders, each by more than any stated margin, and it's otherwise too close to tell if one is within that margin. Signs are counted likewise. A percentage is null where the mean size is within the margin. Agreement between methods doesn't show that they're right.", "quantities": [{"quantity": "the step's energy, in meV/Å, with its lowest ending and the chemical potentials midway", "methods_and_checks": ["Single points in VASP on PBEsol's structures, each stretched to the method's own bulk lattice, at 0 K and with no reconstruction. The slabs are about 18 Å thick, with 0.3 eV of smearing. The method missed our check against 13 measured step energies: r²SCAN+rVV10 was within 20% on Cu, Ag, Pt and Pb, but far off on TiN(111) and Nb(110). Its dipoles were 28% and 76% under two measured ones."], "members": [{"member": "NiAl", "r²SCAN+rVV10": 105.6, "PBEsol": 104.1, "RPBE": 108.5, "LDA": 97.1}, {"member": "RuAl", "note": "The energy is negative in r²SCAN+rVV10, PBEsol, RPBE and LDA, by which the unreconstructed terrace may be unstable against forming steps.", "r²SCAN+rVV10": -102.9, "PBEsol": -104.9, "RPBE": -84.7, "LDA": -118.5}], "agreement": {"margin": 3.0, "all methods": {"on_each_member's_sign": {"agree": 2, "disagree": 0}, "on_each_pair's_order": {"agree": 1, "disagree": 0}}, "PBEsol against r²SCAN+rVV10": {"on_each_member's_sign": {"agree": 2, "disagree": 0}, "on_each_pair's_order": {"agree": 1, "disagree": 0}, "mean_difference": -1.75, "mean_absolute_difference_as_percent_of_the_mean_size": 1.7, "mean_absolute_difference_in_changes_between_members_as_percent_of_their_mean_size": 0.2}, "RPBE against r²SCAN+rVV10": {"on_each_member's_sign": {"agree": 2, "disagree": 0}, "on_each_pair's_order": {"agree": 1, "disagree": 0}, "mean_difference": 10.6, "mean_absolute_difference_as_percent_of_the_mean_size": 10.1, "mean_absolute_difference_in_changes_between_members_as_percent_of_their_mean_size": 7.3}, "LDA against r²SCAN+rVV10": {"on_each_member's_sign": {"agree": 2, "disagree": 0}, "on_each_pair's_order": {"agree": 1, "disagree": 0}, "mean_difference": -12.0, "mean_absolute_difference_as_percent_of_the_mean_size": 11.6, "mean_absolute_difference_in_changes_between_members_as_percent_of_their_mean_size": 3.4}}}, {"quantity": "the step's dipole, in debye for each period, with its lowest ending and the chemical potentials midway", "methods_and_checks": ["Single points in VASP on PBEsol's structures, each stretched to the method's own bulk lattice, at 0 K and with no reconstruction. The slabs are about 18 Å thick, with 0.3 eV of smearing. The method missed our check against 13 measured step energies: r²SCAN+rVV10 was within 20% on Cu, Ag, Pt and Pb, but far off on TiN(111) and Nb(110). Its dipoles were 28% and 76% under two measured ones."], "members": [{"member": "NiAl", "r²SCAN+rVV10": 0.27, "PBEsol": 0.259, "RPBE": 0.234, "LDA": 0.266}, {"member": "RuAl", "note": "The energy is negative in r²SCAN+rVV10, PBEsol, RPBE and LDA, by which the unreconstructed terrace may be unstable against forming steps.", "r²SCAN+rVV10": 0.209, "PBEsol": 0.218, "RPBE": 0.196, "LDA": 0.23}], "agreement": {"margin": 0.02, "all methods": {"on_each_member's_sign": {"agree": 2, "disagree": 0}, "on_each_pair's_order": {"agree": 1, "disagree": 0}}, "PBEsol against r²SCAN+rVV10": {"on_each_member's_sign": {"agree": 2, "disagree": 0}, "on_each_pair's_order": {"agree": 1, "disagree": 0}, "mean_difference": -0.001, "mean_absolute_difference_as_percent_of_the_mean_size": 4.2, "mean_absolute_difference_in_changes_between_members_as_percent_of_their_mean_size": 32.8}, "RPBE against r²SCAN+rVV10": {"on_each_member's_sign": {"agree": 2, "disagree": 0}, "on_each_pair's_order": {"agree": 1, "disagree": 0}, "mean_difference": -0.0245, "mean_absolute_difference_as_percent_of_the_mean_size": 10.2, "mean_absolute_difference_in_changes_between_members_as_percent_of_their_mean_size": 37.7}, "LDA against r²SCAN+rVV10": {"on_each_member's_sign": {"agree": 2, "disagree": 0}, "on_each_pair's_order": {"agree": 1, "disagree": 0}, "mean_difference": 0.0085, "mean_absolute_difference_as_percent_of_the_mean_size": 5.2, "mean_absolute_difference_in_changes_between_members_as_percent_of_their_mean_size": 41.0}}}]}